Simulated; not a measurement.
{"formula": "BaBiS3", "space_group": "P2_12_12_1", "property": "refractive index and optical absorption", "method": {"name": "r²SCAN+rVV10 by independent particles, moved to HSE06's gap, without excitons, local fields, phonons or spin–orbit coupling", "program": "dft", "known_error": "In our tests on 54 crystals with direct gaps over 1.2 eV, it missed the refractive index measured below the gap by 3% on average, while Abbe numbers were about a quarter too high, and absorption near the edge was often only half the measured."}, "notes": ["Local fields, which are strong in a molecule or a molecular ion, would lower the index most along its bonds, and can halve the birefringence. If p, d or f levels of Bi form a band edge, spin–orbit coupling mixes them, which can brighten a weak or forbidden transition, though not one that parity forbids, and can shrink the spread between polarisations.", "The onsets share the error of HSE06's gap. In our tests on 56 compounds of Tl, Pb or Bi, HSE06 without spin–orbit coupling missed the measured gap by 0.5 eV on average, and was usually too wide.", "The remaining notes are on the crystal's structure and ground state.", "Without spin–orbit coupling, the gap in r²SCAN+rVV10 of a compound of Pb, Bi or Po can be far wider than the real one, as it is in PbTe and Bi₂Te₃.", "With spin–orbit coupling a gap in r²SCAN+rVV10 is usually too narrow, so it needn't be nearer the real one than the gap without."], "caution": "Some of these results are doubtful; see the notes after them.", "values": {"refractive_index_at_long_wavelengths": 2.75, "electronic_permittivity": 7.54, "refractive_index_at_589_nm": 3.25, "refractive_index_at_589_nm_by_polarisation": {"along a": 3.47, "along b": 2.88, "along c": 3.37}, "birefringence_at_long_wavelengths": 0.204, "birefringence_at_589_nm": 0.593, "abbe_number": null, "onset_of_direct_absorption_at_1_per_μm_eV": 2.14, "onset_above_band_gap_eV": 0.67, "onset_of_direct_absorption_at_10_per_μm_eV": 2.29, "direct_absorption_at_589_nm_per_μm": 0.81, "efficiency_of_an_ideal_solar_cell_0.5_μm_thick_by_direct_absorption_percent": 14.2}, "structure": {"cell": {"a": 4.322, "b": 15.528, "c": 16.325}, "sites": [["Ba", "4a", 0.2027, 0.1153, 0.4137], ["Ba", "4a", 0.241, 0.9673, 0.1729], ["Bi", "4a", 0.2448, 0.2827, 0.7984], ["Bi", "4a", 0.2492, 0.6236, 0.5305], ["S", "4a", 0.1393, 0.705, 0.8105], ["S", "4a", 0.1389, 0.2261, 0.5856], ["S", "4a", 0.1843, 0.8245, 0.5956], ["S", "4a", 0.213, 0.9053, 0.3698], ["S", "4a", 0.227, 0.4721, 0.4704], ["S", "4a", 0.2282, 0.4286, 0.7254]], "relaxed_in": "r²SCAN+rVV10", "starting_structure": "a guess, made by putting other elements into another crystal's structure, and relaxing or resizing it with learned potentials"}, "ground_state": {"method": "r²SCAN+rVV10", "program": "dft", "energy_above_hull_meV_per_atom": 2, "magnetic_order": "none"}, "notes_on_the_results": {"notes": ["Every transition is moved up by 0.41 eV, which makes the least direct gap 1.92 eV, as in HSE06. The band gap in HSE06 is 1.47 eV, and without phonons nothing is absorbed between the two.", "The transition across r²SCAN+rVV10's least direct gap, at Γ, is weak: its Kane energy 2|p|²/m is 0.15 eV, as a mean over polarisations (0.00 along a, 0.00 along b and 0.44 along c). The first transition at that point whose mean Kane energy is 1 eV or more lies 1.44 eV higher.", "Some polarisation reaches 1 per μm at 2.02 eV, and at 2.19 eV all of them do, a spread of 0.16 eV. By axis, it is first reached at 2.15 eV along a, 2.02 eV along b and 2.05 eV along c. In between, the strongest absorption falls back to 1.2 per μm, at 2.09 eV.", "Up to 9 eV, the mean ε₂, smoothed by 0.1 eV, has peaks of 11 at 5.0 eV and 7.0 at 6.7 eV.", "Light of 589 nm lies above the direct gap, so the index there is the real part of a complex one, which we haven't tested and which can change fast with the wavelength. The mean index rises by 0.1112 from 656 to 486 nm, for an Abbe number of 20.3, which doesn't count, since the crystal absorbs at or near those wavelengths.", "Sunlight (AM1.5G) offers 30.2 mA/cm² above the band gap of 1.47 eV, of which a film 500 nm thick on a mirror, with no reflection at its front, absorbs 13.4 by direct transitions. With only the radiative loss of a perfect absorber with that gap, a film's efficiency would be 14.2%. With so indirect a gap a real film also absorbs with a phonon's help, as silicon does, and could be far more efficient.", "Spin–orbit coupling, which is left out, narrows the least direct gap by 0.29 eV, and may move the onsets by as much. The absorption at 589 nm could then be much stronger. A solar cell's efficiency could be far from this one.", "The remaining notes are on the crystal's structure and ground state.", "The ground state's band edges weren't searched for again with spin–orbit coupling, so its gap with that may be too wide."]}, "run_times": {"this_property": ["HSE06 single point with band energies (40 atoms, 6 k-points, bands at 8 k-points): 76 s on 32 vCPUs (AMD EPYC).", "r²SCAN+rVV10 single point with independent-particle optics (40 atoms, 20 k-points, 10-point k-mesh for the optics, 406 bands, k·p interpolation between the k-points): 2.1 min on 16 vCPUs (AMD EPYC).", "r²SCAN+rVV10 single point with independent-particle optics (40 atoms, 20 k-points, 1 k-point for the optics, 112 empty bands): 73 s on 16 vCPUs (AMD EPYC).", "Together these used 94 vCPU-minutes."]}}